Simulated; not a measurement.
{"title": "A matched pair for the selective deposition of HfO₂: Hf(NMe₂)₄, with SiMe₂(NMe₂)₂ as the inhibitor, on TiSi₂(001) and on HfO₂", "precursor": "Hf(NMe₂)₄ [tetrakis(dimethylamido)hafnium]", "inhibitor": "SiMe₂(NMe₂)₂ [bis(dimethylamino)dimethylsilane]", "co-reactant": "H₂O [water]", "series": ["Selective deposition: Hf(NMe₂)₄ [tetrakis(dimethylamido)hafnium], after SiMe₂(NMe₂)₂ [bis(dimethylamino)dimethylsilane], on two surfaces. The first is each member in turn, and the second is amorphous HfO₂ with 6.7 OH per nm²", "Selective deposition: Hf(NMe₂)₄ [tetrakis(dimethylamido)hafnium], after each inhibitor, on two surfaces. The first is bare C54-TiSi₂(001), and the second is amorphous HfO₂ with 6.7 OH per nm²"], "method": "Plane-wave PAW DFT, on periodic slabs. Learned potentials quenched any glass and proposed the poses and paths, and r²SCAN+rVV10 refined the lowest, so it gives the structures, bond lengths and charges. The other functionals' energies are single points on those structures, with hybrids only where the slab has a gap. A lower pose or path may exist, and only a few sorts of first reaction were searched. On a layer those were up to three sorts at what is left of the surface, and one attack on the inhibitor.", "known_errors": "Such calculations failed our test of whether they predict a measured selectivity. A kinetic rule, which we fixed beforehand, turned their energies into a call of growth on one surface, on the other, or with no selectivity. It was right for 22 of 50 published cases (44%), where always saying “no selectivity” is right for 25. Of the 25 selective cases it got 6 and had 3 backwards, and it called 9 of the other 25 selective. Where all the functionals agreed it was right for 19 of 38. On 24 further cases it got 11, as does that same guess. This tests the slabs, the energies and that rule together, and says nothing of any one energy's accuracy. The simpler comparisons of rates that are given here weren't tested themselves, and neither they nor the methods' agreement should be read as a forecast of whether or where a film grows. Each surface is one small, ideal patch, which is taken to stay as it is. A rate is that of the most reactive site that was found, however scarce, so a face with few such sites can seem as reactive as one with many. Steps, grain boundaries, dirt, later reactions, the precursor's decomposition in the gas and the growth of nuclei are left out, so a ratio of first steps' rates isn't a film's selectivity. This method's transition states missed our check against measurements: r²SCAN+rVV10 put 18 of 19, mostly of small molecules on silicon and metals, lower against the gas than experiments do, and was off by 0.38 eV on average (76% of their mean size, or 3.7 decades in a rate at 250 °C), and rev-vdW-DF2 by 0.30 eV (59%). A second check judged r²SCAN+rVV10's mean errors by pass marks that we fixed beforehand. Its measurements are mostly of small molecules, and its desorptions mostly of weakly bound ones, near 200 K. The 55 free-energy barriers to desorption from metals were 22% off, mostly too high, which passes, but is no better than guessing one value for all (rev-vdW-DF2 was 30% off, mostly too low, and misses). Without Au and Ag r²SCAN+rVV10's error is 32%, which would miss. The 31 on bare oxides and graphite were 18% off, which passes (rev-vdW-DF2 was 29% off, and misses). The 20 prefactors of desorption were 1.5 decades off, mostly too high, which only just passes, but is no better than guessing one value for all. The 16 free-energy barriers to a first reaction on metals were 26% off, mostly too low, which misses (rev-vdW-DF2 was 26% off, mostly too low, and misses). The 14 free-energy barriers to a layer's decomposition on metals were 51% off, mostly too high, which misses, and is no better than guessing one value for all (rev-vdW-DF2 was 50% off, and misses). The worst was four times too high, in a perfect layer that left its fragments no free site, and 3 more layers gave no value. The 10 chances that a precursor reacts at a collision were 4.2 decades off, too high in 8, which misses, and is no better than guessing one value for all (rev-vdW-DF2 was 4.0 decades off, too high in 8, and misses). About half of those references are our estimates from the dose that saturates a face, whereas the calculation is for its best site. The 12 chances that H₂ or CH₄ reacts at a collision with a metal were 1.6 decades off, too high in 12, which passes (rev-vdW-DF2 was 1.0 decades off, too high in 10, and passes). The 43 full layers' densities were 27% off, which misses. On metals the outcome was right for 42 of 43 molecules that react on heating, and 18 of 27 that leave whole, which misses. Another 5 of its slowest cases hadn't ended. No rate was checked for a precursor of Mo, Ru or Hf, on a native oxide, or for any precursor on a layer. The TiSi₂(001) slab isn't in its lowest form. The values here count from the slab as it was prepared, unless they say otherwise. We didn't test whether a state has taken a lower form.", "definitions": "Energies are electronic ones, in eV, with no zero-point term. A binding energy, a top and a reaction energy count from the surface and the molecule apart, and are negative where they lie lower. A reaction's top is its highest saddle, or what stands in for one, and its products may lie higher still. Its barrier is that top above the whole molecule's bound state, as it's given. No barrier was searched between that state and the gas or a path's start, so the desorption barrier is taken as the binding's size. A reaction's values are those of the site where its path was followed, and its product may lie lower at another. A table of the fastest reaction's rates takes each method's own fastest at each temperature. But on a layer each reaction's way in from the gas was followed too, and gives the top where it's the harder step. A layer's loss counts from the intact layer, with any co-reactant apart. It's that of one of the better-held molecules, so a weaker one may go sooner, and the last ones later. A method that has no value for it is given r²SCAN+rVV10's in the fates. Those and the uptakes are a freshly dosed layer's, before any co-reactant. A star marks what is bound to the surface, and ·H a molecule or ligand that has taken up a hydrogen.", "rates": {"about": "Rates are by transition-state theory, from each named method's energies on r²SCAN+rVV10's structures, with a value for each temperature. The spread is the range of the methods' logarithms. rev-vdW-DF2 and optB88-vdW are close kin, so their agreement shows little. Gases are ideal, with their translation, rigid rotation, symmetry number and spin. Calculated vibrations are r²SCAN+rVV10's harmonic ones, of the whole molecule and of the surface's light atoms that it engages. A small imaginary one counts as real, and any under 50 cm⁻¹ is raised to that. Estimated vibrations come from a rule of ours, which turns a gas's rigid motions into soft vibrations and is fitted to calculated ones, so their prefactors are only typical ones. On 919 calculated states, most of them outside that fit, it misses the free energy's thermal part by 12% on average (about 13-fold in a rate at 280 °C), and by far more with bulky ligands, so it's shifted to match a like calculated state where there is one. For a bulky precursor that is bonded or reacting on an insulator's layer, that shift instead comes from fits of ours to how tightly its structure is held, made on about 4,000 calculated states. With each face left out in turn, they miss those states' thermal part by 5% on average (about threefold in a rate at 250 °C). They're less sure in the most crowded states, and at a top that is no saddle. On a conductor's layer the same fits are used, and are less sure, since they were made on insulators. They're corrected there by half of their mean miss on the clean face, for that precursor or else for others. Every site is taken to cover 0.2 nm², to match the calculated one, to ignore its neighbours and to trap each molecule that strikes it while it's empty. Desorption follows from that by detailed balance. “At once” marks a constant over kT/h, about 10¹³ s⁻¹, where this theory fails and no spread is given. A reaction's rate is how fast an unreacted site is converted for good, if that were its only reaction. A product can fall back until its by-product leaves, or until a further step uses it up, which is assumed to take a second. Only the time that a site spends unreacted is counted, so a rate can exceed that step's. A reaction with no barrier, whose product lies below the bound molecule, is taken straight from the gas, with no wait as that molecule, so its rate is an upper limit. A layer's group that leaves as a molecule counts as lost only once it's in the gas. An H atom that splits off an arriving molecule on a metal is assumed not to return. The rate includes the wait for a molecule, so it can't exceed the collisions, and methods that all reach that limit may still differ on the barrier. Tunnelling, other conformers and a weakly bound molecule's free gliding are left out, so the spread isn't the whole error. These are single steps on an ideal face, and not rates of growth.", "celsius": [150, 250, 350], "pressures_Pa": {"precursor": 10, "inhibitor": 100, "co-reactant": 100}}, "surfaces": {"TiSi₂(001)": {"is": "bare C54-TiSi₂(001)", "note": "This four-layer slab takes a slight (2×1) distortion, which is calculated and not a measured one.", "work_function_eV": {"r²SCAN+rVV10": 3.84}}, "HfO₂": {"is": "amorphous HfO₂ with 6.7 OH per nm²", "note": "This is one patch of 1.2 nm² of one glass, whose sites differ from each other and from other patches'.", "slab's_band_edges_from_the_vacuum_eV": {"r²SCAN+rVV10": {"highest_filled": -5.69, "lowest_empty": -1.4}, "HSE06-D3(BJ)": {"highest_filled": -6.39, "lowest_empty": -1.07}}}}, "precursor_on_the_clean_surfaces": {"TiSi₂(001)": {"cell": "1.57 nm², 96 atoms before the gas, 3×3 k-points and 510 eV", "whole_molecule": {"held_by": "2 bonds between its N and the face's Ti and 2 bonds between its Hf and the face's Si", "shortest_distances_Å": {"its N to the face's Ti": 2.12, "its Hf to the face's Si": 2.86}, "its_most_stretched_bond": "Hf–N, by 15%", "bader_charge_of_the_bound_molecule_e": -0.24, "binding_energy_eV": {"r²SCAN+rVV10": -3.48, "rev-vdW-DF2": -3.19, "optB88-vdW": -3.33, "spread": "0.29 eV (8%)"}, "vibrations": "calculated", "desorption": {"log10_rate_constant_per_second": {"r²SCAN+rVV10": [-16.4, -8.7, -3.6], "rev-vdW-DF2": [-13.1, -6.0, -1.3], "optB88-vdW": [-14.8, -7.4, -2.4], "spread": [3.3, 2.3]}}}, "fastest_reaction_by_r²SCAN+rVV10_at_250_C": {"equation": "Hf(NMe₂)₄ → C₈H₂₃HfN₄* + H*, by C–H scission", "doubts": ["Some of these results are doubtful; see the notes after them."], "sort": "scission of one of its C–H bonds", "lengths_at_its_top_Å": {"C–H, parting": 1.62}, "bader_charge_of_the_gas's_atoms_at_its_end_e": -1.29, "reaction_energy_eV": {"r²SCAN+rVV10": -2.76, "rev-vdW-DF2": -2.57, "optB88-vdW": -2.61, "spread": "0.19 eV (7%)"}, "vibrations": "calculated", "notes_on_the_results": {"doubts": ["By r²SCAN+rVV10 at 250 °C its H could return within a second, so its rate holds only if that H is carried off.", "Its reaction energy is that of a lower form of the product, to which no way was calculated."]}}, "other_reactions": [{"equation": "Hf(NMe₂)₄ → Hf(NMe₂)₃* + NMe₂*", "doubts": ["Some of these results are doubtful; see the notes after them."], "r²SCAN+rVV10": {"reaction_energy_eV": -3.54}, "notes_on_the_results": {"doubts": ["At 250 °C its product mostly falls back.", "Its reaction energy is that of a lower form of the product, to which no way was calculated."]}}]}, "HfO₂": {"cell": "1.19 nm², 105 atoms before the gas, 1×1 k-points and 540 eV", "doubts": ["Some of these results are doubtful; see the notes after them."], "whole_molecule": {"held_by": "1 bond between its Hf and the face's O, 1 bond between its N and the face's Hf and 1 hydrogen bond between its N and the face's H", "shortest_distances_Å": {"its Hf to the face's O": 2.13, "its N to the face's Hf": 2.33, "its N to the face's H": 1.88}, "its_most_stretched_bond": "Hf–N, by 11%", "bader_charge_of_the_bound_molecule_e": 0.07, "binding_energy_eV": {"r²SCAN+rVV10": -2.19, "rev-vdW-DF2": -1.83, "optB88-vdW": -2.14, "HSE06-D3(BJ)": -2.18, "ωB97M-V": -2.24, "spread": "0.41 eV (19%)"}, "vibrations": "calculated", "desorption": {"log10_rate_constant_per_second": {"r²SCAN+rVV10": [-2.5, 2.2, 5.5], "rev-vdW-DF2": [1.7, 5.7, 8.3], "optB88-vdW": [-1.9, 5.9], "HSE06-D3(BJ)": [-2.4, 2.3, 5.5], "ωB97M-V": [-3.2, 1.7, 5.0]}}}, "fastest_reaction_by_r²SCAN+rVV10_at_250_C": {"equation": "O–H* + Hf(NMe₂)₄ → O–Hf(NMe₂)₃* + HNMe₂", "doubts": ["Some of these results are doubtful; see the notes after them."], "sort": "exchange of its NMe₂ with the face's O–H", "lengths_at_its_top_Å": {"O–H, parting": 1.1, "H–N, forming": 1.5, "Hf–O, forming": 2.56}, "desorption_barrier_of_the_by_product_eV": {"r²SCAN+rVV10": 1.08, "rev-vdW-DF2": 0.94, "optB88-vdW": 1.08, "HSE06-D3(BJ)": 0.92, "ωB97M-V": 1.17, "spread": "0.25 eV (23%)"}, "vibrations": "calculated and estimated", "notes_on_the_results": {"doubts": ["Another proposed path, which might be lower, came to nothing in DFT."]}}, "other_reactions": [{"equation": "Hf(NMe₂)₄ → HfC₈H₂₄N₄(H)*, with what it took from the face in brackets", "no_result": "DFT followed it, but its top, its product or its rate was unsound, so its values are left out. As calculated it wasn't clearly faster than those that are given, though it might be."}, {"equation": "Hf(NMe₂)₄ → Hf(NMe₂)₃* + NMe₂*", "no_result": "DFT followed it, but its top, its product or its rate was unsound, so its values are left out. As calculated it wasn't clearly faster than those that are given, though it might be."}], "notes_on_the_results": {"doubts": ["The face has rearranged under the bound molecule, in that 1 of its Hf–O bonds parted. The binding includes that, and no barrier to it was searched for."]}}}, "inhibitor_on_the_clean_surfaces": {"TiSi₂(001)": {"cell": "1.57 nm², 96 atoms before the gas, 3×3 k-points and 510 eV", "whole_molecule": {"held_by": "1 bond between its N and the face's Ti", "shortest_distances_Å": {"its N to the face's Ti": 2.5}, "its_most_stretched_bond": "Si–N, by 5%", "bader_charge_of_the_bound_molecule_e": -0.11, "binding_energy_eV": {"r²SCAN+rVV10": -1.28, "rev-vdW-DF2": -1.21, "optB88-vdW": -1.32, "spread": "0.11 eV (9%)"}, "vibrations": "calculated", "desorption": {"log10_prefactor_per_second_at_250_C": 19.5, "log10_rate_constant_per_second": {"r²SCAN+rVV10": [5.5, 8.2, 10.0], "rev-vdW-DF2": [6.2, 8.8, 10.5], "optB88-vdW": [5.0, 7.8, 9.7], "spread": [1.2, 1.0, 0.8]}}}, "fastest_reaction_by_r²SCAN+rVV10_at_250_C": {"equation": "SiMe₂(NMe₂)₂ → SiMe₂(NMe₂)* + NMe₂*, with further changes of bonds", "doubts": ["Some of these results are doubtful; see the notes after them."], "sort": "scission of its Si–NMe₂ bond", "lengths_at_its_top_Å": {"Si–N, parting": 2.02}, "bader_charge_of_the_gas's_atoms_at_its_end_e": -0.7, "vibrations": "calculated", "log10_prefactor_per_second_at_250_C": 11.2, "notes_on_the_results": {"doubts": ["By r²SCAN+rVV10 at 250 °C its product mostly falls back, so its rate rests on the assumed further step, and would be higher if that is quicker, as when its parts move apart on the metal or one of them desorbs.", "Another proposed path, which might be lower, came to nothing in DFT.", "Bonds other than its own changed too, and the energies include that."]}}, "other_reactions": [{"equation": "SiMe₂(NMe₂)₂ → C₆H₁₇N₂Si* + H*, by C–H scission", "doubts": ["Some of these results are doubtful; see the notes after them."], "notes_on_the_results": {"doubts": ["Its reaction energy is that of a lower form of the product, to which no way was calculated."]}}]}, "HfO₂": {"cell": "1.19 nm², 105 atoms before the gas, 1×1 k-points and 540 eV", "whole_molecule": {"held_by": "1 bond between its N and the face's Hf", "shortest_distances_Å": {"its N to the face's Hf": 2.64}, "its_most_stretched_bond": "Si–N, by 5%", "bader_charge_of_the_bound_molecule_e": 0.03, "binding_energy_eV": {"r²SCAN+rVV10": -1.23, "rev-vdW-DF2": -0.95, "optB88-vdW": -1.27, "HSE06-D3(BJ)": -1.35, "ωB97M-V": -1.39, "spread": "0.44 eV (36%)"}, "vibrations": "calculated", "desorption": {"log10_prefactor_per_second_at_250_C": 19.9, "log10_rate_constant_per_second": {"r²SCAN+rVV10": [6.8, 9.3, 11.0], "rev-vdW-DF2": [10.1, 12.0, "at once"], "optB88-vdW": [6.4, 9.0, 10.7], "HSE06-D3(BJ)": [5.3, 8.1, 10.0], "ωB97M-V": [5.0, 7.8, 9.7], "spread": [5.1, 4.2, null]}}}, "fastest_reaction_by_r²SCAN+rVV10_at_250_C": {"equation": "O–H* + SiMe₂(NMe₂)₂ → O–SiMe₂(NMe₂)* + HNMe₂", "sort": "exchange of its NMe₂ with the face's O–H", "lengths_at_its_top_Å": {"O–H, parting": 1.02, "H–N, forming": 1.61, "Si–O, forming": 2.42}, "reaction_energy_with_the_by_product_in_the_gas_eV": {"r²SCAN+rVV10": -1.39, "rev-vdW-DF2": -1.27, "optB88-vdW": -1.4, "HSE06-D3(BJ)": -1.47, "ωB97M-V": -1.35, "spread": "0.20 eV (14%)"}, "desorption_barrier_of_the_by_product_eV": {"r²SCAN+rVV10": 0.76, "rev-vdW-DF2": 0.74, "optB88-vdW": 0.87, "HSE06-D3(BJ)": 0.85, "ωB97M-V": 0.75, "spread": "0.13 eV (17%)"}, "vibrations": "calculated", "log10_prefactor_per_second_at_250_C": 11.0}, "other_reactions": [{"equation": "SiMe₂(NMe₂)₂ → SiMe₂(NMe₂)* + NMe₂*", "doubts": ["Some of these results are doubtful; see the notes after them."], "notes_on_the_results": {"doubts": ["At 250 °C its product mostly falls back.", "Its reaction energy is that of a lower form of the product, to which no way was calculated."]}}]}}, "inhibitor_layers": {"TiSi₂(001)": {"form": "a layer of SiC₄H₁₂N and C₂H₆N from SiMe₂(NMe₂)₂, held by Si–Si and N–Ti bonds (SiMe₂(NMe₂)₂ → SiC₄H₁₂N* + C₂H₆N*)", "molecules_in_the_cell": 2, "molecules_per_nm2": 1.3, "height_Å": 4.4, "bonds_to_the_face_of_its_largest_fragment": {"Si–Si": {"for_each_molecule": 1.0, "mean_Å": 2.34}, "N–Ti": {"for_each_molecule": 1.0, "mean_Å": 2.3}}, "share_of_the_face_hidden_from_above": 0.8, "widest_opening_from_above_Å": 2.4, "widest_opening_with_one_missing_Å": 6.6, "energy_of_adding_the_first_eV": {"r²SCAN+rVV10": -2.14, "rev-vdW-DF2": -2.14, "optB88-vdW": -2.2, "spread": "0.06 eV (3%)"}, "loss_by_heat": {"equation": "C₄H₁₂NSi* → CH₃* + C₃H₉NSi*", "doubts": ["Only the scission of one of each molecule's Si–C bonds was searched. Its other bonds may part far sooner.", "Some of these results are doubtful; see the notes after them."], "reaction_energy_eV": {"r²SCAN+rVV10": 0.44, "rev-vdW-DF2": 0.5, "optB88-vdW": 0.52, "spread": "0.08 eV (18%)"}, "vibrations": "calculated and estimated", "log10_rate_of_crossing_its_top_per_molecule_per_second": {"r²SCAN+rVV10": [1.1, 3.4], "rev-vdW-DF2": [1.6, 3.8, 5.2], "optB88-vdW": [0.6, 2.9, 4.5]}, "notes_on_the_results": {"doubts": ["By r²SCAN+rVV10 at 250 °C its product mostly falls back, so its rate of crossing is an upper limit on its decomposing by this path.", "In C₄H₁₂NSi* → CH₃* + C₃H₉NSi* nothing was followed to the gas. Its products lie where the path ended, which may be far above their lowest places. So the molecule may decompose nearly as fast as it crosses that top."]}}, "loss_by_H₂O": {"equation": "C₄H₁₂NSi* + H₂O → C₄H₁₃NSi + OH*", "reaction_energy_with_the_by_product_in_the_gas_eV": {"r²SCAN+rVV10": 0.0, "rev-vdW-DF2": 0.02, "optB88-vdW": 0.03, "spread": "0.03 eV"}, "vibrations": "calculated", "log10_rate_per_molecule_per_second": {"r²SCAN+rVV10": [4.8, 4.4, 4.0], "rev-vdW-DF2": [4.6, 4.2, 3.9], "optB88-vdW": [4.5, 4.6, 4.3], "spread": [0.3, 0.4, 0.4]}}}, "HfO₂": {"form": "a layer of SiC₄H₁₂N from SiMe₂(NMe₂)₂, held by Si–O bonds, in place of some of the face's H (SiMe₂(NMe₂)₂ + H* → SiC₄H₁₂N* + C₂H₇N)", "molecules_in_the_cell": 2, "molecules_per_nm2": 1.7, "height_Å": 3.8, "bonds_to_the_face": {"Si–O": {"for_each_molecule": 1.0, "mean_Å": 1.63}}, "hydrogen_bonds": {"the face's O–H to its N": {"for_each_molecule": 1.0, "mean_Å": 1.73}}, "share_of_the_face_hidden_from_above": 0.65, "widest_opening_from_above_Å": 3.9, "widest_opening_with_one_missing_Å": 8.4, "face's_protons_left_in_the_cell": {"O–H": 6}, "energy_of_adding_the_first_eV": {"r²SCAN+rVV10": -1.39, "rev-vdW-DF2": -1.26, "optB88-vdW": -1.4, "HSE06-D3(BJ)": -1.47, "ωB97M-V": -1.35, "spread": "0.21 eV (15%)"}, "loss_by_heat": {"equation": "C₄H₁₂NOSi* + H* → C₄H₁₃NOSi", "note": "In r²SCAN+rVV10 its top is crossed far faster than this, and the rate is set by the escape of what leaves.", "reaction_energy_with_the_by_product_adsorbed_eV": {"r²SCAN+rVV10": 0.96, "rev-vdW-DF2": 1.02, "optB88-vdW": 0.99, "HSE06-D3(BJ)": 0.99, "ωB97M-V": 0.86, "spread": "0.16 eV (17%)"}, "reaction_energy_with_the_by_product_in_the_gas_eV": {"r²SCAN+rVV10": 2.64, "rev-vdW-DF2": 2.44, "optB88-vdW": 2.71, "HSE06-D3(BJ)": 2.67, "ωB97M-V": 2.68, "spread": "0.27 eV (10%)"}, "vibrations": "calculated", "log10_rate_per_molecule_per_second": {"r²SCAN+rVV10": [-11.4, -5.6, -1.7], "rev-vdW-DF2": [-9.0, -3.6, 0.0], "optB88-vdW": [-12.2, -6.2, -2.2], "HSE06-D3(BJ)": [-11.7, -5.9, -1.9], "ωB97M-V": [-11.9, -6.0, -2.0], "spread": [3.2, 2.6, 2.2]}}, "loss_by_H₂O": {"equation": "C₄H₁₂NOSi* + H₂O → C₄H₁₃NOSi + OH*", "note": "In r²SCAN+rVV10 its top is crossed far faster than this, and the rate is set by the escape of what leaves.", "reaction_energy_with_the_by_product_adsorbed_eV": {"r²SCAN+rVV10": -0.1, "rev-vdW-DF2": -0.01, "optB88-vdW": -0.12, "HSE06-D3(BJ)": -0.01, "ωB97M-V": -0.11, "spread": "0.11 eV (110%)"}, "reaction_energy_with_the_by_product_in_the_gas_eV": {"r²SCAN+rVV10": 0.99, "rev-vdW-DF2": 0.94, "optB88-vdW": 1.13, "HSE06-D3(BJ)": 1.14, "ωB97M-V": 1.01, "spread": "0.20 eV (20%)"}, "vibrations": "calculated", "log10_rate_per_molecule_per_second": {"r²SCAN+rVV10": [-3.0, -0.9, 0.6], "rev-vdW-DF2": [-2.5, -0.4, 0.9], "optB88-vdW": [-4.8, -2.3, -0.6], "HSE06-D3(BJ)": [-2.4, -0.7], "ωB97M-V": [-3.3, -1.1, 0.4]}}}}, "precursor_on_a_full_layer": {"TiSi₂(001)": {"note": "These take the layer as given, though r²SCAN+rVV10 doesn't show it to stay at 150 or 250 or 350 °C.", "cell": "1.57 nm², with 150 atoms in the slab and its layer, 2×2 k-points and a cutoff of 510 eV", "whole_molecule": {"held_by": "no bond or hydrogen bond, going by distances", "shortest_distances_Å": {"its Hf to an inhibitor's H": 3.13}, "height_of_its_Hf_above_the_undisturbed_layer's_highest_heavy_atom_Å": 3.5, "binding_energy_eV": {"r²SCAN+rVV10": -0.69, "rev-vdW-DF2": -0.61, "optB88-vdW": -0.89, "spread": "0.28 eV (41%)"}, "vibrations": "estimated", "desorption": {"log10_rate_constant_per_second": {"r²SCAN+rVV10": [12.2, "at once", "at once"], "rev-vdW-DF2": ["at once", "at once", "at once"], "optB88-vdW": [9.8, 11.6, 12.8]}}}, "fastest_reaction_by_r²SCAN+rVV10_at_250_C": {"equation": "Hf(NMe₂)₄ → C₈H₂₃HfN₄* + H*, by C–H scission", "doubts": ["Some of these results are doubtful; see the notes after them."], "sort": "scission of one of its C–H bonds", "lengths_at_its_top_Å": {"C–H, parting": 1.88}, "vibrations": "estimated", "log10_prefactor_per_second_at_250_C": 11.5, "notes_on_the_results": {"doubts": ["By r²SCAN+rVV10 at 250 °C its H could return within a second, so its rate holds only if that H is carried off.", "Its product has a HfC₈H₂₃N₄ with no bond to the face or the layer. Whether that would stay wasn't calculated."]}}, "other_reactions": [{"equation": "Hf(NMe₂)₄ → Hf(NMe₂)₃* + NMe₂*", "doubts": ["Some of these results are doubtful; see the notes after them."], "notes_on_the_results": {"doubts": ["At 250 °C its product mostly falls back.", "Its product has a HfC₆H₁₈N₃ with no bond to the face or the layer. Whether that would stay wasn't calculated.", "The search moved inhibitors by up to 1.6 Å across the face, and the energies include that. No barrier to those moves was calculated, so the layer may block more than this shows.", "Other bonds changed too, or an inhibitor was pushed up, and the energies include that."]}}]}, "HfO₂": {"cell": "1.19 nm², with 139 atoms in the slab and its layer, 1×1 k-points and a cutoff of 540 eV", "not_searched": ["The clean face's reaction Hf(NMe₂)₄ → Hf(NMe₂)₃* + NMe₂* wasn't searched here."], "whole_molecule": {"held_by": "no bond or hydrogen bond, going by distances", "shortest_distances_Å": {"its Hf to an inhibitor's H": 3.09}, "height_of_its_Hf_above_the_undisturbed_layer's_highest_heavy_atom_Å": 0.4, "bader_charge_of_the_bound_molecule_e": 0.01, "binding_energy_eV": {"r²SCAN+rVV10": -0.91, "rev-vdW-DF2": -0.74, "optB88-vdW": -1.16, "HSE06-D3(BJ)": -1.03, "ωB97M-V": -1.04, "spread": "0.42 eV (46%)"}, "vibrations": "estimated", "desorption": {"log10_prefactor_per_second_at_250_C": 19.1, "log10_rate_constant_per_second": {"r²SCAN+rVV10": [9.6, 11.4, 12.7], "rev-vdW-DF2": [11.6, 13.0, "at once"], "optB88-vdW": [6.6, 9.0, 10.6], "HSE06-D3(BJ)": [8.2, 10.3, 11.7], "ωB97M-V": [8.0, 10.1, 11.6], "spread": [5.0, 4.0, null]}}}, "other_reactions": [{"equation": "Hf(NMe₂)₄ → HfC₈H₂₄N₄(H)*, with what it took from the face in brackets", "doubts": ["Some of these results are doubtful; see the notes after them."], "notes_on_the_results": {"doubts": ["At 250 °C its product mostly falls back.", "Its product has a HfC₈H₂₅N₄ with no bond to the face or the layer. Whether that would stay wasn't calculated."]}}, {"equation": "O–[C₄H₁₂NSi]* + Hf(NMe₂)₄ → O–Hf(NMe₂)₃* + [C₄H₁₂NSi]NMe₂, where the inhibitor's group is in square brackets", "doubts": ["Some of these results are doubtful; see the notes after them."], "r²SCAN+rVV10": {"reaction_energy_with_the_by_product_in_the_gas_eV": -0.34}, "notes_on_the_results": {"doubts": ["Its saddle wasn't followed down to the reactants and the products.", "Other bonds changed too, or an inhibitor was pushed up, and the energies include that."]}}]}}, "precursor_on_a_layer_with_one_molecule_missing": {"TiSi₂(001)": {"note": "These take the layer as given, though r²SCAN+rVV10 doesn't show it to stay at 150 or 250 or 350 °C.", "cell": "1.57 nm², with 123 atoms in the slab and its layer, 2×2 k-points and a cutoff of 510 eV", "doubts": ["Some of these results are doubtful; see the notes after them."], "not_searched": ["No further reaction was searched, since in the learned potential the precursor reacts freely with the face itself."], "whole_molecule": {"held_by": "bonding of its N to the face's Ti and bonding of its Hf to the face's Si", "shortest_distances_Å": {"its Hf to the face's Si": 2.83, "its N to the face's Ti": 2.13}, "height_of_its_Hf_above_the_undisturbed_layer's_highest_heavy_atom_Å": -0.9, "bader_charge_of_the_bound_molecule_e": -0.27, "binding_energy_eV": {"r²SCAN+rVV10": -3.21, "rev-vdW-DF2": -2.91, "optB88-vdW": -3.16, "spread": "0.30 eV (9%)"}, "vibrations": "estimated", "desorption": {"log10_prefactor_per_second_at_250_C": 24.8, "log10_rate_constant_per_second": {"r²SCAN+rVV10": [-12.4, -5.3, -0.5], "rev-vdW-DF2": [-8.9, -2.4, 1.9], "optB88-vdW": [-11.8, -4.8, 0.0], "spread": [3.5, 2.9, 2.4]}}}, "fastest_reaction_by_r²SCAN+rVV10_at_250_C": {"equation": "Hf(NMe₂)₄ → Hf(NMe₂)₃* + NMe₂*", "doubts": ["Some of these results are doubtful; see the notes after them."], "sort": "scission of its Hf–NMe₂ bond", "lengths_at_its_top_Å": {"Hf–N, parting": 3.17}, "reaction_energy_eV": {"r²SCAN+rVV10": -3.04, "rev-vdW-DF2": -2.77, "optB88-vdW": -3.0, "spread": "0.27 eV (9%)"}, "vibrations": "estimated", "log10_prefactor_per_second_at_250_C": 13.7, "notes_on_the_results": {"doubts": ["By r²SCAN+rVV10 at 250 °C its product mostly falls back, so its rate rests on the assumed further step, and would be higher if that is quicker, as when its parts move apart on the metal or one of them desorbs.", "Other bonds changed too, or an inhibitor was pushed up, and the energies include that."]}}, "notes_on_the_results": {"doubts": ["Other bonds changed too, or an inhibitor was pushed up, and the energies include that."]}}, "HfO₂": {"cell": "1.19 nm², with 122 atoms in the slab and its layer, 1×1 k-points and a cutoff of 540 eV", "not_searched": ["The clean face's reaction Hf(NMe₂)₄ → Hf(NMe₂)₃* + NMe₂* wasn't searched here."], "whole_molecule": {"held_by": "hydrogen bonding of its N to the face's H", "height_of_its_Hf_above_the_undisturbed_layer's_highest_heavy_atom_Å": -1.7, "bader_charge_of_the_bound_molecule_e": 0.08, "binding_energy_eV": {"r²SCAN+rVV10": -1.45, "rev-vdW-DF2": -1.22, "optB88-vdW": -1.71, "HSE06-D3(BJ)": -1.71, "ωB97M-V": -1.49, "spread": "0.49 eV (34%)"}, "vibrations": "estimated", "desorption": {"log10_prefactor_per_second_at_250_C": 19.1, "log10_rate_constant_per_second": {"r²SCAN+rVV10": [3.1, 6.2, 8.2], "rev-vdW-DF2": [5.9, 8.4, 10.1], "optB88-vdW": [0.1, 3.7, 6.2], "HSE06-D3(BJ)": [0.0, 3.7, 6.1], "ωB97M-V": [5.8, 7.9]}}}, "fastest_reaction_by_r²SCAN+rVV10_at_250_C": {"equation": "O–H* + Hf(NMe₂)₄ → O–Hf(NMe₂)₃* + HNMe₂", "doubts": ["Some of these results are doubtful; see the notes after them."], "sort": "exchange of its NMe₂ with the face's O–H", "lengths_at_its_top_Å": {"O–H, parting": 1.16, "H–N, forming": 1.38, "Hf–O, forming": 2.03}, "reaction_energy_with_the_by_product_in_the_gas_eV": {"r²SCAN+rVV10": -1.95, "rev-vdW-DF2": -1.66, "optB88-vdW": -2.05, "HSE06-D3(BJ)": -2.17, "ωB97M-V": -2.04, "spread": "0.51 eV (26%)"}, "vibrations": "estimated", "log10_prefactor_per_second_at_250_C": 8.1, "notes_on_the_results": {"doubts": ["Other bonds changed too, or an inhibitor was pushed up, and the energies include that."]}}, "other_reactions": [{"equation": "Hf(NMe₂)₄ → HfC₈H₂₄N₄(H)*, with what it took from the face in brackets, where the product has changes beyond this equation (1 more N–H bond formed with the surface's H)", "doubts": ["Some of these results are doubtful; see the notes after them."], "r²SCAN+rVV10": {"reaction_energy_eV": -3.18}, "notes_on_the_results": {"doubts": ["Other bonds changed too, or an inhibitor was pushed up, and the energies include that."]}}, {"doubts": ["Its top is a structure with a sum of its reacting bonds' lengths held where, in DFT's own scan along that, the force on its spring changed sign.", "Some of these results are doubtful; see the notes after them."], "r²SCAN+rVV10": {"reaction_energy_with_the_by_product_in_the_gas_eV": -0.28}, "notes_on_the_results": {"doubts": ["Its top is a constrained structure, and no saddle.", "Other bonds changed too, or an inhibitor was pushed up, and the energies include that."]}}, {"equation": "Hf(NMe₂)₄ → its products* (H–N formed)", "doubts": ["Some of these results are doubtful; see the notes after them."], "r²SCAN+rVV10": {"reaction_energy_eV": -2.06}, "notes_on_the_results": {"doubts": ["No barrier was found.", "At 250 °C its product mostly falls back.", "That nothing hinders its way from the gas is the learned potential's finding alone.", "Other bonds changed too, or an inhibitor was pushed up, and the energies include that."]}}]}}, "comparison": {"about": "These are calculated steps on ideal slabs, and no forecast of whether or where a film grows, even where the methods agree. A rule that we built on such steps called 22 of 50 published cases of selective deposition rightly (44%), where always saying “no selectivity” gets 25. What follows comes from the same states as the rates above. The precursor's uptake is how often an empty site gains it for at least a second. Where the bound molecule stays that long, every collision is assumed to count, less any that a calculated saddle before that state turns back. Otherwise it's the collisions times the chance of its likeliest reaction that leaves its central atom there. It has a range where a product can fall back or carry that atom off, or where the whole molecule, if it ignored its neighbours, would fill most sites but leaves within a second, as the further step that uses that state up takes a second or no time. Where r²SCAN+rVV10 has a by-product leave within that second, its calculated exit is the further step, and gives no range. By our own criterion the inhibitor stays where a lone molecule takes the layer's form within 100 s at 100 Pa, and then can't return to the gas within a second. A form that loses an H to a metal, or an acidic one to a bare metallic nitride's N or a metal's adsorbed O (whose hop to the metal is assumed), stays instead unless it's over 0.2 eV uphill in free energy, with that H adsorbed or gone as H₂ at 0.1 Pa, and always where we lack the H's energy. The layer is then taken to be complete, unless heat removes one of its molecules, or takes one over the top of a scission on a metal (other than a β hydrogen's), within a second, which may only thin it, and the precursor then has no rate. Nor has it where a form that wouldn't last crosses such a top, or loses one of two fragments other than H, sooner than it returns to the gas. Otherwise, where no form stays the surface is taken to be clean, though a few molecules may still break there, and where only another form does, whose layer wasn't calculated, the precursor has no rate. A layer is full by our own cut-off on what a further molecule gains, and a missing molecule's site is as it was before the inhibitor came. Further bonds, cross-links and reactions of a molecule's leftover ligands are left out, and only a few sorts of loss were searched. A form that has given off a by-product is assumed not to return, though on a hydroxylated oxide it might, by taking a neighbouring OH's proton.", "the_inhibitor's_fate": {"TiSi₂(001)": {"note": "These leave out a possible way of decomposing, which wasn't searched.", "r²SCAN+rVV10": ["thins or decomposes", "thins or decomposes", "thins or decomposes"], "rev-vdW-DF2": ["thins or decomposes", "thins or decomposes", "thins or decomposes"], "optB88-vdW": ["thins or decomposes", "thins or decomposes", "thins or decomposes"]}, "HfO₂": {"r²SCAN+rVV10": ["stays", "stays", "stays"], "rev-vdW-DF2": ["stays", "stays", "stays"], "optB88-vdW": ["stays", "stays", "stays"], "HSE06-D3(BJ)": ["stays", "stays", "stays"], "ωB97M-V": ["stays", "stays", "stays"]}}, "log10_of_the_precursor's_uptake_on_TiSi₂(001)_over_that_on_HfO₂": {"without the inhibitor": {"r²SCAN+rVV10": [0.0, 0.0, 0.0], "rev-vdW-DF2": [0.0, 0.0, 0.2], "optB88-vdW": [0.0, 0.0, 0.0], "spread": [0.0, 0.0, 0.2]}}, "at_250_C": {"the inhibitor": "By r²SCAN+rVV10, on TiSi₂(001) the inhibitor thins or decomposes, and on HfO₂ it stays. On TiSi₂(001) the layer's form lasts only by the energy of its own first molecule, which is lower than that of the product that the reaction's path reached. On TiSi₂(001) heat breaks up a better-held molecule of the layer in very roughly 10^-3 s (C₄H₁₂NSi* → CH₃* + C₃H₉NSi*, +0.4 eV), though its fragments may rejoin. What that leaves can differ from the calculated gap. On TiSi₂(001) H₂O removes a better-held molecule of the layer in about 10^-4 s (C₄H₁₂NSi* + H₂O → C₄H₁₃NSi + OH*, +0.0 eV). What that leaves can differ from the calculated gap. On HfO₂ H₂O removes a better-held molecule of the layer in about 10^1 s (C₄H₁₂NOSi* + H₂O → C₄H₁₃NOSi + OH*, +1.0 eV). What that leaves can differ from the calculated gap. On HfO₂ one more molecule would still lower the free energy, by about 0.7 eV, so a real layer may be denser, and may block better. On HfO₂ each of its molecules keeps a reactive group on its Si, whose further reactions are left out. The film's own surface is like HfO₂, so in this model further doses of the inhibitor would fare on the film as they do there.", "without the inhibitor": "By r²SCAN+rVV10, on TiSi₂(001) the precursor binds by 3.5 eV and stays, and is assumed to be taken up at every collision, which is an upper limit, as any barrier on its way in is left out. On HfO₂ the precursor is taken up by reacting (O–H* + Hf(NMe₂)₄ → O–Hf(NMe₂)₃* + HNMe₂), at about 10^4 s⁻¹. Its calculated uptake is within tenfold on the two by all 3 methods. It's over 1 s⁻¹ on both by all 3 methods."}}, "run_times": {"about": "Measured hours of all the calculations that this pair draws on, most of which other records share. A card is a GPU.", "programs": ["dft", "dft", "PET-MAD-S 1.6.0", "simple-dftd3 1.7"], "r²SCAN+rVV10": {"core_hours": 2513.46}, "rev-vdW-DF2": {"core_hours": 135.27}, "optB88-vdW": {"core_hours": 131.98}, "HSE06-D3(BJ)": {"core_hours": 99.77, "card_hours": 0.29}, "ωB97M-V": {"core_hours": 176.34, "card_hours": 0.7}, "searches, and other runs": {"core_hours": 888.36, "card_hours": 0.36}}}